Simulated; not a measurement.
{"series": "One layer on GaSe-type Ga₂SeTe (Se–Ga–Ga–Te from the bottom), antiparallel, on a common lattice", "what_changes": "the upper layer", "about": "These values are gathered from the members' own records, and the series may have further members that aren't given here. A pair of members is compared in the methods that have both. The methods disagree on it if two put it in opposite orders, each by more than any stated margin, and it's otherwise too close to tell if one is within that margin. Signs are counted likewise. A percentage is null where the mean size is within the margin. Agreement between methods doesn't show that they're right.", "quantities": [{"quantity": "the barrier to sliding out of the lower hollow, in meV per cell"}, {"quantity": "the binding energy, in meV/Å²"}, {"quantity": "the spacing in the lower hollow, in Å", "methods_and_checks": ["Plane-wave PAW DFT in VASP, for free-standing layers with static nuclei, each in its method's own structure. Any values in HSE06 or the RPA are instead single points on the r²SCAN+rVV10 structures. Each layer's type of structure is assumed, and it may never have been made in that form. r²SCAN+rVV10's steps are 10% off measured ones in bilayers and 20% in thicker stacks, for BN and dichalcogenides. It puts MoS₂'s above those of WS₂, MoSe₂ and WSe₂, where the one study of all four puts it lowest. Barriers, binding energies and gaps weren't checked against measurements, and the one wall's width that was is 51% too large. "], "members": [{"member": "GaSe-type Ga₂SeTe (Se–Ga–Ga–Te from the bottom)", "r²SCAN+rVV10": 3.451, "LDA": 3.131}, {"member": "GaSe-type Ga₂SeTe (Te–Ga–Ga–Se from the bottom)", "r²SCAN+rVV10": 3.596, "LDA": 3.34}], "agreement": {"margin": 0.005, "all methods": {"on_each_member's_sign": {"agree": 2, "disagree": 0}, "on_each_pair's_order": {"agree": 1, "disagree": 0}}, "LDA against r²SCAN+rVV10": {"on_each_member's_sign": {"agree": 2, "disagree": 0}, "on_each_pair's_order": {"agree": 1, "disagree": 0}, "mean_difference": -0.288, "mean_absolute_difference_as_percent_of_the_mean_size": 8.2, "mean_absolute_difference_in_changes_between_members_as_percent_of_their_mean_size": 44.1}}}, {"quantity": "the gap in the hollow that is lower in r²SCAN+rVV10, in eV", "methods_and_checks": ["Plane-wave PAW DFT in VASP, for free-standing layers with static nuclei, each in its method's own structure. Any values in HSE06 or the RPA are instead single points on the r²SCAN+rVV10 structures. Each layer's type of structure is assumed, and it may never have been made in that form. r²SCAN+rVV10's steps are 10% off measured ones in bilayers and 20% in thicker stacks, for BN and dichalcogenides. It puts MoS₂'s above those of WS₂, MoSe₂ and WSe₂, where the one study of all four puts it lowest. Barriers, binding energies and gaps weren't checked against measurements, and the one wall's width that was is 51% too large. "], "members": [{"member": "GaSe-type Ga₂SeTe (Se–Ga–Ga–Te from the bottom)", "r²SCAN+rVV10": 1.342, "LDA": 0.895, "HSE06": 1.707}, {"member": "GaSe-type Ga₂SeTe (Te–Ga–Ga–Se from the bottom)", "r²SCAN+rVV10": 1.522, "LDA": 1.009, "HSE06": 1.881}], "agreement": {"margin": 0.02, "all methods": {"on_each_member's_sign": {"agree": 2, "disagree": 0}, "on_each_pair's_order": {"agree": 1, "disagree": 0}}, "LDA against r²SCAN+rVV10": {"on_each_member's_sign": {"agree": 2, "disagree": 0}, "on_each_pair's_order": {"agree": 1, "disagree": 0}, "mean_difference": -0.48, "mean_absolute_difference_as_percent_of_the_mean_size": 33.5, "mean_absolute_difference_in_changes_between_members_as_percent_of_their_mean_size": 36.7}, "HSE06 against r²SCAN+rVV10": {"on_each_member's_sign": {"agree": 2, "disagree": 0}, "on_each_pair's_order": {"agree": 1, "disagree": 0}, "mean_difference": 0.362, "mean_absolute_difference_as_percent_of_the_mean_size": 25.3, "mean_absolute_difference_in_changes_between_members_as_percent_of_their_mean_size": 3.3}}}]}